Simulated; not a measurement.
{"formula": "Ru2TiIn", "space_group": "P4/mmm", "property": "orbital make-up of the electronic states", "method": {"name": "r²SCAN, with Löwdin's projections of the states", "program": "our DFT code", "known_error": "In our tests on 61 crystals, our DFT code and VASP agreed within 0.05 eV on a centre and 1 point on a share nine times in ten, but another choice of orbitals often changes a share by 10 to 60% of itself, and typically moves a centre by 0.1 eV, or by 0.3 for an early metal's d and 0.7 for a metal's p."}, "notes": ["Our DFT code projects the states on free atoms' orbitals, made orthogonal by Löwdin's method, and our own script averages over energy, so counts and shares are approximate.", "A shell's centre is the mean energy of the middle 80% of its filled states, over all its element's atoms, and its marks are the means around their 10% and 90% points. Its count includes its share of the bonds, so a formally empty shell has one too.", "Energies are from the Fermi level, and states are counted down to −12 eV, or −17 for Ti 3d, In 5s and In 5p. A shell may have gaps between its marks, so its centre is a mean and needn't be a level. Weight in a distant band can pull a mark far out, and the centre too.", "Densities of states are of both spins, and are converged to about 5%, except beside narrow peaks and in dips. Those at the Fermi level are averaged over about 0.1 eV, so beside a steep edge they take in its tail.", "The rest of the states lies in shells that aren't named, such as most elements' outer s, or in no orbital, as between the atoms. Most metals' empty p shells aren't projected on, so their neighbours' counts and shares take in part of that weight.", "These states are calculated without spin–orbit coupling, which would split In 5p."], "structure": {"cell": {"a": 3.111, "c": 6.375}, "sites": [["Ru", "2g", 0, 0, 0.2311], ["Ti", "1c", 0.5, 0.5, 0], ["In", "1d", 0.5, 0.5, 0.5]], "relaxed_in": "r²SCAN", "starting_structure": "a calculated one from the Alexandria database"}, "values": {"filled_shells": {"Ru 4d": {"electrons_per_atom": 7.5, "centre_eV": -1.95, "lower_mark_eV": -3.8, "upper_mark_eV": -0.4}, "Ti 3d": {"electrons_per_atom": 2.7, "centre_eV": -2.11, "lower_mark_eV": -3.7, "upper_mark_eV": -0.6}, "In 5s": {"electrons_per_atom": 1.0, "centre_eV": -6.34, "lower_mark_eV": -8.6, "upper_mark_eV": -2.5}, "In 5p": {"electrons_per_atom": 2.1, "centre_eV": -3.38, "lower_mark_eV": -6.9, "upper_mark_eV": -0.7}}, "states_at_the_fermi_level_per_eV_per_atom": 0.76, "mean_states_per_eV_per_atom_in_ranges_from_the_fermi_level": {"−1.5 to 0 eV": 1.25, "−0.3 to 0 eV": 1.07, "0 to 0.3 eV": 0.4, "0 to 1.5 eV": 0.23}, "shares_at_the_fermi_level_percent": {"Ru 4d": 67, "Ti 3d": 13, "In 5p": 9, "In 5s": 2, "the rest": 9}, "states_at_the_fermi_level_per_eV_per_atom_of_its_element": {"Ru 4d": 1.02, "Ti 3d": 0.4, "In 5s": 0.047, "In 5p": 0.27}}, "ground_state": {"method": "r²SCAN", "program": "our DFT code", "energy_above_hull_meV_per_atom": 41, "magnetic_order": "none"}, "notes_on_the_results": {"notes": ["Within 1.5 eV of the Fermi level the density of states, per eV and atom and averaged over about 0.1 eV, is highest (1.63) at −0.75 eV. Within 1.5 eV of the Fermi level it is lowest (0.091) at +1.00 eV."]}, "run_times": {"this_property": ["Our DFT code, r²SCAN single point with density of states (4 atoms, 726 k-points, 4,851-point k-mesh for the density of states): 15 s on 4 vCPUs (AMD EPYC)."]}}